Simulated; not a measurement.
{"series": "Core levels after adsorption of trimethylsilyl compounds, Me3SiX, on fluorinated monoclinic HfO₂(001), with 7.6 bridging F per nm²", "what_changes": "the group X", "about": "These values are gathered from the members' own records, and the series may have further members that aren't given here. A pair of members is compared in the methods that have both. The methods disagree on it if two put it in opposite orders, each by more than any stated margin, and it's otherwise too close to tell if one is within that margin. Signs are counted likewise. A percentage is null where the mean size is within the margin. Agreement between methods doesn't show that they're right.", "quantities": [{"quantity": "Si 2p3/2 binding energy from the clean face's vacuum level, in eV", "methods_and_checks": ["Plane-wave PAW DFT in VASP 6.6.1, as the difference of total energies with and without a core hole, corrected on a surface for the hole's periodic images. Each functional takes the same structure, which r²SCAN+rVV10 in our DFT code relaxed, mostly from a learned potential's proposal. Each element's binding energies are tied to one measured line, so the functionals' agreement on their size shows little, and it's their changes between members that test them. The runs have a frozen core, and on our test molecules r²SCAN's 2p shifts of Al, Si, P and S were on average 6 to 7% larger than all-electron PySCF's, by up to 0.6 eV, and some metals' were off by as large a share or more. A small shift whose initial- and final-state parts nearly cancel can be off by a larger one. A member with unlike atoms of an element gives the sort that its note names. Unless the quantity names an element, that atom can be of another element from one member to the next, as the one that binds comes first. Outside metals each face has its own zero, its vacuum level, so a change of binding energy between faces includes that of their potentials, and spectra wouldn't show it as it stands. Members can differ in their site and coverage, and their own records have the known errors."], "members": [{"member": "SiMe3Cl", "note": "2p3/2 of Si in SiMe3Cl, bonded to 3 C and Cl; its sort is unchecked against measurements", "r²SCAN": 107.16, "HSE06": 107.22, "PBEsol": 107.07}, {"member": "SiMe3(NMe2)", "note": "2p3/2 of Si in SiMe3(NMe2), bonded to N and 3 C; its sort is unchecked against measurements", "r²SCAN": 106.33, "HSE06": 106.39, "PBEsol": 106.29}, {"member": "SiMe3(NHSiMe3)", "note": "2p3/2 of Si in SiMe3(NHSiMe3), bonded to N and 3 C; its sort is unchecked against measurements", "r²SCAN": 105.99, "HSE06": 106.02, "PBEsol": 105.94}], "agreement": {"margin": 0.1, "all methods": {"on_each_member's_sign": {"agree": 3, "disagree": 0}, "on_each_pair's_order": {"agree": 3, "disagree": 0}}, "HSE06 against r²SCAN": {"on_each_member's_sign": {"agree": 3, "disagree": 0}, "on_each_pair's_order": {"agree": 3, "disagree": 0}, "mean_difference": 0.05, "mean_absolute_difference_as_percent_of_the_mean_size": 0.0, "mean_absolute_difference_in_changes_between_members_as_percent_of_their_mean_size": 2.6}, "PBEsol against r²SCAN": {"on_each_member's_sign": {"agree": 3, "disagree": 0}, "on_each_pair's_order": {"agree": 3, "disagree": 0}, "mean_difference": -0.06, "mean_absolute_difference_as_percent_of_the_mean_size": 0.1, "mean_absolute_difference_in_changes_between_members_as_percent_of_their_mean_size": 4.3}}}, {"quantity": "shift of the named atom's line from the free molecule's, in eV", "methods_and_checks": ["Plane-wave PAW DFT in VASP 6.6.1, as the difference of total energies with and without a core hole, corrected on a surface for the hole's periodic images. Each functional takes the same structure, which r²SCAN+rVV10 in our DFT code relaxed, mostly from a learned potential's proposal. Each element's binding energies are tied to one measured line, so the functionals' agreement on their size shows little, and it's their changes between members that test them. The runs have a frozen core, and on our test molecules r²SCAN's 2p shifts of Al, Si, P and S were on average 6 to 7% larger than all-electron PySCF's, by up to 0.6 eV, and some metals' were off by as large a share or more. A small shift whose initial- and final-state parts nearly cancel can be off by a larger one. A member with unlike atoms of an element gives the sort that its note names. Unless the quantity names an element, that atom can be of another element from one member to the next, as the one that binds comes first. Outside metals each face has its own zero, its vacuum level, so a change of binding energy between faces includes that of their potentials, and spectra wouldn't show it as it stands. Members can differ in their site and coverage, and their own records have the known errors."], "members": [{"member": "SiMe3Cl", "note": "2p3/2 of Si in SiMe3Cl, bonded to 3 C and Cl; counted from free SiMe3Cl's Si bonded to 3 C and Cl; its sort is unchecked against measurements", "r²SCAN": 0.25, "HSE06": 0.27, "PBEsol": 0.17}, {"member": "SiMe3(NMe2)", "note": "2p3/2 of Si in SiMe3(NMe2), bonded to N and 3 C; counted from free SiMe3(NMe2)'s Si bonded to N and 3 C; its sort is unchecked against measurements", "r²SCAN": 0.47, "HSE06": 0.51, "PBEsol": 0.43}, {"member": "SiMe3(NHSiMe3)", "note": "2p3/2 of Si in SiMe3(NHSiMe3), bonded to N and 3 C; counted from free SiMe3(NHSiMe3)'s Si bonded to N and 3 C; its sort is unchecked against measurements", "r²SCAN": 0.1, "HSE06": 0.11, "PBEsol": 0.05}], "agreement": {"margin": 0.1, "all methods": {"on_each_member's_sign": {"agree": 2, "disagree": 0, "too_close_to_tell": 1}, "on_each_pair's_order": {"agree": 3, "disagree": 0}}, "HSE06 against r²SCAN": {"on_each_member's_sign": {"agree": 2, "disagree": 0, "too_close_to_tell": 1}, "on_each_pair's_order": {"agree": 3, "disagree": 0}, "mean_difference": 0.0233, "mean_absolute_difference_as_percent_of_the_mean_size": 8.5, "mean_absolute_difference_in_changes_between_members_as_percent_of_their_mean_size": 8.1}, "PBEsol against r²SCAN": {"on_each_member's_sign": {"agree": 2, "disagree": 0, "too_close_to_tell": 1}, "on_each_pair's_order": {"agree": 3, "disagree": 0}, "mean_difference": -0.0567, "mean_absolute_difference_as_percent_of_the_mean_size": 20.7, "mean_absolute_difference_in_changes_between_members_as_percent_of_their_mean_size": 10.8}}}, {"quantity": "C 1s binding energy from the clean face's vacuum level, in eV", "methods_and_checks": ["Plane-wave PAW DFT in VASP 6.6.1, as the difference of total energies with and without a core hole, corrected on a surface for the hole's periodic images. Each functional takes the same structure, which r²SCAN+rVV10 in our DFT code relaxed, mostly from a learned potential's proposal. Each element's binding energies are tied to one measured line, so the functionals' agreement on their size shows little, and it's their changes between members that test them. The runs have a frozen core, and on our test molecules r²SCAN's 2p shifts of Al, Si, P and S were on average 6 to 7% larger than all-electron PySCF's, by up to 0.6 eV, and some metals' were off by as large a share or more. A small shift whose initial- and final-state parts nearly cancel can be off by a larger one. A member with unlike atoms of an element gives the sort that its note names. Unless the quantity names an element, that atom can be of another element from one member to the next, as the one that binds comes first. Outside metals each face has its own zero, its vacuum level, so a change of binding energy between faces includes that of their potentials, and spectra wouldn't show it as it stands. Members can differ in their site and coverage, and their own records have the known errors."], "members": [{"member": "SiMe3Cl", "note": "1s of C in SiMe3Cl, bonded to 3 H and Si; its sort is unchecked against measurements", "r²SCAN": 289.96, "HSE06": 290.01, "PBEsol": 289.94}, {"member": "SiMe3(NMe2)", "note": "1s of C in SiMe3(NMe2), bonded to 3 H and N; its sort is unchecked against measurements", "r²SCAN": 290.91, "HSE06": 290.97, "PBEsol": 290.85}, {"member": "SiMe3(NHSiMe3)", "note": "1s of C in SiMe3(NHSiMe3), bonded to 3 H and Si, and to Hf of the surface; its sort is unchecked against measurements", "r²SCAN": 289.56, "HSE06": 289.61, "PBEsol": 289.55}], "agreement": {"margin": 0.1, "all methods": {"on_each_member's_sign": {"agree": 3, "disagree": 0}, "on_each_pair's_order": {"agree": 3, "disagree": 0}}, "HSE06 against r²SCAN": {"on_each_member's_sign": {"agree": 3, "disagree": 0}, "on_each_pair's_order": {"agree": 3, "disagree": 0}, "mean_difference": 0.0533, "mean_absolute_difference_as_percent_of_the_mean_size": 0.0, "mean_absolute_difference_in_changes_between_members_as_percent_of_their_mean_size": 0.7}, "PBEsol against r²SCAN": {"on_each_member's_sign": {"agree": 3, "disagree": 0}, "on_each_pair's_order": {"agree": 3, "disagree": 0}, "mean_difference": -0.03, "mean_absolute_difference_as_percent_of_the_mean_size": 0.0, "mean_absolute_difference_in_changes_between_members_as_percent_of_their_mean_size": 3.7}}}, {"quantity": "shift from the substrate's own line, of a surface atom that the species has changed, in eV", "methods_and_checks": ["Plane-wave PAW DFT in VASP 6.6.1, as the difference of total energies with and without a core hole, corrected on a surface for the hole's periodic images. Each functional takes the same structure, which r²SCAN+rVV10 in our DFT code relaxed, mostly from a learned potential's proposal. Each element's binding energies are tied to one measured line, so the functionals' agreement on their size shows little, and it's their changes between members that test them. The runs have a frozen core, and on our test molecules r²SCAN's 2p shifts of Al, Si, P and S were on average 6 to 7% larger than all-electron PySCF's, by up to 0.6 eV, and some metals' were off by as large a share or more. A small shift whose initial- and final-state parts nearly cancel can be off by a larger one. A member with unlike atoms of an element gives the sort that its note names. Unless the quantity names an element, that atom can be of another element from one member to the next, as the one that binds comes first. Outside metals each face has its own zero, its vacuum level, so a change of binding energy between faces includes that of their potentials, and spectra wouldn't show it as it stands. Members can differ in their site and coverage, and their own records have the known errors."], "members": [{"member": "SiMe3Cl", "note": "4f7/2 of surface Hf bonded to 4 O and 2 F, and to Cl of the species; its sort is unchecked against measurements", "r²SCAN": 0.12, "HSE06": 0.12, "PBEsol": 0.11}, {"member": "SiMe3(NMe2)", "note": "4f7/2 of surface Hf bonded to 4 O and 2 F, and to N of the species; its sort is unchecked against measurements", "r²SCAN": 0.09, "HSE06": 0.11, "PBEsol": 0.09}, {"member": "SiMe3(NHSiMe3)", "note": "4f7/2 of surface Hf bonded to 4 O and 2 F, and to C of the species; its own record has a doubt; its sort is unchecked against measurements. Its energy was slow to settle, probably as electrons drifted into a level that the hole pulls down, so every functional's value may include some or all of that transfer.", "HSE06": 0.16, "PBEsol": 0.11}]}, {"quantity": "N 1s binding energy from the clean face's vacuum level, in eV", "methods_and_checks": ["Plane-wave PAW DFT in VASP 6.6.1, as the difference of total energies with and without a core hole, corrected on a surface for the hole's periodic images. Each functional takes the same structure, which r²SCAN+rVV10 in our DFT code relaxed, mostly from a learned potential's proposal. Each element's binding energies are tied to one measured line, so the functionals' agreement on their size shows little, and it's their changes between members that test them. The runs have a frozen core, and on our test molecules r²SCAN's 2p shifts of Al, Si, P and S were on average 6 to 7% larger than all-electron PySCF's, by up to 0.6 eV, and some metals' were off by as large a share or more. A small shift whose initial- and final-state parts nearly cancel can be off by a larger one. A member with unlike atoms of an element gives the sort that its note names. Unless the quantity names an element, that atom can be of another element from one member to the next, as the one that binds comes first. Outside metals each face has its own zero, its vacuum level, so a change of binding energy between faces includes that of their potentials, and spectra wouldn't show it as it stands. Members can differ in their site and coverage, and their own records have the known errors."], "members": [{"member": "SiMe3(NMe2)", "note": "1s of N in SiMe3(NMe2), bonded to 2 C and Si, and to Hf of the surface; its sort is unchecked against measurements", "r²SCAN": 404.64, "HSE06": 404.75, "PBEsol": 404.74}, {"member": "SiMe3(NHSiMe3)", "note": "1s of N in SiMe3(NHSiMe3), bonded to H and 2 Si; its sort is unchecked against measurements", "r²SCAN": 403.15, "HSE06": 403.16, "PBEsol": 403.19}], "agreement": {"margin": 0.1, "all methods": {"on_each_member's_sign": {"agree": 2, "disagree": 0}, "on_each_pair's_order": {"agree": 1, "disagree": 0}}, "HSE06 against r²SCAN": {"on_each_member's_sign": {"agree": 2, "disagree": 0}, "on_each_pair's_order": {"agree": 1, "disagree": 0}, "mean_difference": 0.06, "mean_absolute_difference_as_percent_of_the_mean_size": 0.0, "mean_absolute_difference_in_changes_between_members_as_percent_of_their_mean_size": 6.7}, "PBEsol against r²SCAN": {"on_each_member's_sign": {"agree": 2, "disagree": 0}, "on_each_pair's_order": {"agree": 1, "disagree": 0}, "mean_difference": 0.07, "mean_absolute_difference_as_percent_of_the_mean_size": 0.0, "mean_absolute_difference_in_changes_between_members_as_percent_of_their_mean_size": 4.0}}}]}